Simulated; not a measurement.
{"formula": "AgCd2GaSe4", "space_group": "Cm", "property": "band gap", "method": {"name": "HSE06, without phonons or spin–orbit coupling, but for the values that name the coupling", "program": "dft", "known_error": "In our tests on 80 compounds of Cu or Ag, HSE06 missed the measured gap by 0.35 eV on average, and was usually too narrow."}, "notes": ["The change that spin–orbit coupling makes to the gap is from HSE06 made self-consistent with it."], "caution": "The crystal's structure or ground state is in some doubt; see the notes after the results.", "values": {"band_gap_eV": 0.67, "gap_type": "direct", "valence_top_at": "Γ", "conduction_bottom_at": "Γ", "least_direct_gap_eV": 0.67, "band_gap_with_spin_orbit_eV": 0.64, "least_direct_gap_with_spin_orbit_eV": 0.64}, "measured": ["Measured on AgCd2GaSe4 (phase not stated): band gap 1.74 eV (77 K, approximate value).", "Measured on Cd2GaAgSe4 (Pmn21): band gap 1.7 eV (293 K, optical absorption edge).", "Measured on AgCd2GaSe4 (phase not stated): band gap 1.7 eV (293 K, approximate value)."], "structure": {"cell": {"a": 15.322, "b": 4.169, "c": 7.362, "beta": 115.85}, "sites": [["Ag", "2a", 0, 0, 0], ["Cd", "2a", 0.2301, 0, 0.8917], ["Cd", "2a", 0.7533, 0, 0.4414], ["Ga", "2a", 0.4923, 0, 0.4619], ["Se", "2a", 0.0377, 0, 0.6782], ["Se", "2a", 0.3154, 0, 0.3036], ["Se", "2a", 0.5635, 0, 0.2344], ["Se", "2a", 0.8103, 0, 0.8243]], "relaxed_in": "r²SCAN+rVV10", "starting_structure": "a calculated one from the Materials Project"}, "ground_state": {"method": "r²SCAN+rVV10", "program": "dft", "energy_above_hull_meV_per_atom": 50, "band_gap_eV": 0.12, "magnetic_order": "none"}, "notes_on_the_results": {"notes": ["The remaining notes are on the crystal's structure and ground state.", "Another structure of this formula, one from Alexandria in space group I-42m, lies 48 meV per atom below the crystal."]}, "run_times": {"this_property": ["HSE06 single point with band energies, 4 runs (8 atoms): from 25 s (36 k-points, bands at 2 k-points) to 51 s (80 k-points, bands at 5 k-points) on 16 vCPUs (AMD EPYC), summing to 2.6 min.", "HSE06 single point, 2 runs (8 atoms): 48 s (36 k-points) and 1.9 min (80 k-points) on 16 vCPUs (AMD EPYC).", "r²SCAN+SOC single point with band energies (8 atoms, 60 k-points, with a search for the band edges over many further k-points): 23 s on 16 vCPUs (AMD EPYC).", "HSE06+SOC single point (8 atoms, 36 k-points): 2.0 min on 16 vCPUs (AMD EPYC).", "HSE06+SOC single point with band energies (8 atoms, 36 k-points, bands at 5 k-points): 5.0 min on 16 vCPUs (AMD EPYC).", "r²SCAN single point, 2 runs (8 atoms): 12 s (48 k-points) and 25 s (200 k-points) on 4 vCPUs (AMD EPYC).", "r²SCAN single point with band energies (8 atoms, 120 k-points, bands at 180 k-points): 15 s on 16 vCPUs (AMD EPYC).", "r²SCAN single point with band energies, 2 runs (8 atoms, 120 k-points, bands at 5 k-points): 18 s each on 4 vCPUs (AMD EPYC).", "Together these used 3.5 vCPU-hours."]}}